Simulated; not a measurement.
{"formula": "Cs3As2F9", "space_group": "P-3m1", "property": "Bader charges", "method": {"name": "r²SCAN, with Bader's analysis of the density", "program": "our DFT code", "known_error": "In our tests on over 100 crystals, our DFT code's and VASP's mean charges of an element differed by 0.01 e in the median, and by about 0.3 e at most, in perchlorates, where our DFT code's match a calculation with all the electrons."}, "notes": ["Sites are numbered by element in the order of the structure's list, and are given only where an element's atoms differ by 0.05 e or more.", "A Bader charge is not an oxidation state: in a salt it's usually smaller, and in an alloy it also counts how the atoms share the space.", "Our own script averages the atoms' charges, and gives any maximum of the density on a bond between two like atoms of a non-metal or metalloid to those atoms.", "The remaining notes are on the crystal's structure and ground state.", "The gap of a halide in r²SCAN is typically 25 to 35% too narrow, by our tests."], "values": {"mean_charges_e": {"Cs": 0.94, "As": 2.05, "F": -0.77}, "charges_of_unlike_sites_e": {"F1": -0.8, "F2": -0.75}, "mean_basin_volumes_Å3": {"Cs": 36.8, "As": 11.3, "F": 16.5}}, "structure": {"cell": {"a": 6.69, "c": 7.683}, "sites": [["Cs", "1a", 0, 0, 0], ["Cs", "2d", "1/3", "2/3", 0.3247], ["As", "2d", "1/3", "2/3", 0.8372], ["F", "3e", 0.5, 0, 0], ["F", "6i", 0.2045, 0.7955, 0.6949]], "relaxed_in": "r²SCAN", "starting_structure": "a calculated one from the Alexandria database"}, "ground_state": {"method": "r²SCAN", "program": "our DFT code", "energy_above_hull_meV_per_atom": 38, "magnetic_order": "none"}, "notes_on_the_results": {"notes": ["The basins leave out 6% of the cell, where the density is under 0.001 electrons per bohr³."]}, "run_times": {"this_property": ["Our DFT code, r²SCAN single point with Bader charges (14 atoms, 144 k-points): 36 s on 4 vCPUs (Intel Xeon)."]}}